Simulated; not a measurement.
{"formula": "BeSiP2", "space_group": "I-42d", "property": "surface energy and band edges", "of": {"face": "(1 0 1)", "terminations": ["P, with Be at 0.57 Å beneath it as cut", "Be, with P at 0.51 Å beneath it as cut"]}, "method": {"name": "r²SCAN on a slab, with HSE06 for the band edges that are marked so", "program": "dft", "known_error": "We haven't tested such a face's values against measurement."}, "notes": ["The surface stress is rough: in our test on one face of a metal, it went from 0.8 to 1.9 N/m with the mesh and the thickness.", "The cut breaks 10.3 Be–P (2.17 Å) and 3.4 Si–P (2.25 Å) bonds per nm², for the two new faces together.", "The slab's two sides differ, so its energy and stress are their means, and any pair of numbers is in the order of the terminations.", "The slab is bare and stoichiometric. A learned potential (PET-OMat) chose its cut and starting positions, from which r²SCAN relaxed it, with its middle held. A reconstruction may have been missed.", "The remaining notes are on the crystal's structure and ground state.", "The gap in r²SCAN is typically 20 to 30% too narrow, by our tests."], "caution": "Some of these results are doubtful; see the notes after them.", "structure": {"cell": {"a": 5.117, "c": 10.201}, "sites": [["Be", "4a", 0, 0, 0], ["Si", "4b", 0, 0, 0.5], ["P", "8d", 0.2367, 0.25, 0.125]], "relaxed_in": "r²SCAN", "starting_structure": "a calculated one from the Alexandria database", "slab": {"atoms": 40, "thickness_A": 22.9, "surface_cell": {"a": 5.12, "b": 6.25, "gamma": 114.1}}}, "values": {"mean_surface_energy_J_per_m2": 1.6, "ionisation_energy_eV": null, "electron_affinity_eV": null, "mean_tensile_surface_stress_averaged_over_directions_N_per_m": 2.6, "outer_atoms_move_out_from_slab_middle_A": [{"P": -0.09}, {"Be": -0.65}]}, "ground_state": {"method": "r²SCAN", "program": "dft", "energy_above_hull_meV_per_atom": 0, "magnetic_order": "none"}, "notes_on_the_results": {"notes": ["Once relaxed, the slab seems to have an electric field inside, which tilts its levels from one face to the other. So its levels are unreliable, and aren't given as values.", "The slab has no gap, because its faces have states of their own or charge passes between them. Moments or a larger reconstruction could open a gap and lower the energy.", "Another cut of this face gives 1.4 J/m², as the mean of its two sides.", "Another cut of this face gives 1.42 J/m²."]}, "run_times": {"this_property": ["The learned potential PET-OMat, first guess at the structure, which DFT may not use (8 atoms): 10 s on 4 vCPUs (AMD EPYC).", "The learned potential PET-OMat, screening and relaxations of candidate slabs, 3 runs (at most 128 atoms): from 39 s (1 face) to 3.0 min (13 faces) on 16 vCPUs (AMD EPYC), summing to 4.8 min.", "r²SCAN relaxation in a fixed cell, 11 runs (cell with vacuum): from 9 s (24 atoms, 9 k-points, 5 steps) to 64 s (40 atoms, 48 k-points, 6 steps) on 16 vCPUs (AMD EPYC), summing to 5.3 min.", "r²SCAN single point, 9 runs: from 7 s (8 atoms, 112 k-points) to 53 s (8 atoms, 1,485 k-points) on 4 vCPUs (AMD EPYC), summing to 2.9 min.", "r²SCAN single point, 19 runs: from 9 s (48 atoms, 4 k-points, cell with vacuum) to 74 s (40 atoms, 99 k-points, cell with vacuum) on 16 vCPUs (AMD EPYC), summing to 8.9 min.", "r²SCAN single point with band energies, 4 runs (cell with vacuum): from 37 s (40 atoms, 16 k-points, bands at 20 k-points) to 77 s (80 atoms, 12 k-points, bands at 17 k-points) on 16 vCPUs (AMD EPYC), summing to 4.0 min.", "r²SCAN single point with band energies, 2 runs (8 atoms, bands at 1 k-point): 5 s (147 k-points) and 6 s (75 k-points) on 4 vCPUs (AMD EPYC).", "HSE06 single point with band energies (8 atoms, 147 k-points, bands at 2 k-points): 31 s on 16 vCPUs (Intel Xeon).", "HSE06 single point, 5 runs (cell with vacuum): from 46 s (24 atoms, 4 k-points) to 12 min (48 atoms, 8 k-points) on 16 vCPUs (AMD EPYC), summing to 28 min.", "Together these used 14 vCPU-hours.", "These runs were for 6 cuts of its faces together."]}}